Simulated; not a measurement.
{"formula": "IrPdGa2", "space_group": "P4/mmm", "property": "electric field gradients and quadrupole couplings", "method": {"name": "r²SCAN", "program": "our DFT code", "known_error": "These runs use's own PAW data, which differ from the ground state's."}, "notes": ["The gradients are for atoms at rest. Vzz is the tensor's principal value of largest size. A coupling is the size of eQVzz/h, for the isotope's tabulated quadrupole moment Q (Stone, IAEA, INDC(NDS)-0833, 2021).", "Spin–orbit coupling is left out, which can move the gradients at and beside Ir. In our tests it moved some heavy elements' by next to nothing, and Bi's in Bi₂Se₃ by over half."], "caution": "Some of these results are doubtful; see the notes after them.", "structure": {"cell": {"a": 2.902, "c": 6.768}, "sites": [["Ir", "1a", 0, 0, 0], ["Pd", "1b", 0, 0, 0.5], ["Ga", "2h", 0.5, 0.5, 0.2416]], "relaxed_in": "r²SCAN", "starting_structure": "a calculated one from the Alexandria database"}, "values": {"sites": {"Ir": {"Vzz_1e21_V_per_m2": 11.2, "asymmetry": 0.0, "Vzz_axis": "along c", "isotope": "191Ir", "quadrupole_coupling_size_MHz": 222, "highest_NQR_line_MHz": 111}, "Pd": {"Vzz_1e21_V_per_m2": 3.87, "asymmetry": 0.0, "isotope": "105Pd", "quadrupole_coupling_size_MHz": 61.7, "highest_NQR_line_MHz": 18.5}, "Ga": {"Vzz_1e21_V_per_m2": -2.21, "asymmetry": 0.0, "isotope": "69Ga", "quadrupole_coupling_size_MHz": 9.14, "highest_NQR_line_MHz": 4.57}}}, "ground_state": {"method": "r²SCAN", "program": "our DFT code", "energy_above_hull_meV_per_atom": 46, "magnetic_order": "none"}, "notes_on_the_results": {"notes": ["By Löwdin's projections in our DFT code, Ir's d orbitals hold 8.12 electrons, and dxy + dx²−y² − (dxz + dyz)/2 − dz² is −0.13, with z along the axis of Vzz. These counts move charge from anions to cations, so they compare only between sites with like neighbours, and to about 0.03 electron. A positive imbalance makes Vzz more positive, but uneven p orbitals, which aren't counted, often outweigh it.", "The gradient at Pd is what is left of large parts that cancel. In our repeats of gradients over 0.3 × 10²¹ V/m² that passed our other checks, our DFT code's and VASP's sizes differed by over a quarter at 3 of 36 sites of Pd.", "The gradient at Ir is less sure than the known error says.", "At Pd and Ga, a coarser mesh of k-points may change the gradient by up to a quarter, or by 0.04 × 10²¹ V/m² where it is small."]}, "run_times": {"this_property": ["Our DFT code, r²SCAN single point with electric field gradients (4 atoms, 17,248 k-points): 92 s on 4 vCPUs (Intel Xeon).", "Our DFT code, r²SCAN single point with electric field gradients on a coarser k-mesh as a check (4 atoms, 7,056 k-points): 16 s on 4 vCPUs (Intel Xeon).", "Our DFT code, r²SCAN single point (4 atoms, 3,584 k-points): 20 s on 4 vCPUs (AMD EPYC).", "Together these used 8.5 vCPU-minutes."]}}